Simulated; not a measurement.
{"formula": "C10H12N8O4", "space_group": "C2/c", "property": "band gap", "method": {"name": "HSE06, without phonons or spin–orbit coupling, but for the values that name the coupling", "program": "dft", "known_error": ""}, "notes": ["HSE06's band edges were sought on its k-mesh, at points where the ground state's bands lie at or near their edges, and where its own levels pointed to a narrower gap. So a place that symmetry doesn't fix is usually taken from those bands, and is only rough.", "Coordinates of k are in the reciprocal axes of the conventional cell."], "values": {"band_gap_eV": 2.91, "gap_type": "indirect, but nearly direct", "valence_top_at": "near k = (1, 0.13, 0)", "conduction_bottom_at": "Γ", "least_direct_gap_eV": 2.92, "least_direct_gap_at": "zone-boundary point k = (1, 0, 0)", "band_gap_with_spin_orbit_eV": 2.91}, "structure": {"cell": {"a": 19.401, "b": 3.531, "c": 20.272, "beta": 113.25}, "sites": [["C", "8f", 0.1115, 0.01, 0.3948], ["C", "8f", 0.1134, 0.4101, 0.6802], ["C", "8f", 0.18, 0.1188, 0.9466], ["C", "8f", 0.1943, 0.0565, 0.0202], ["C", "8f", 0.2316, 0.3005, 0.9229], ["H", "8f", 0.0227, 0.369, 0.1002], ["H", "8f", 0.0412, 0.3538, 0.2178], ["H", "8f", 0.089, 0.4114, 0.5733], ["H", "8f", 0.1247, 0.4591, 0.7834], ["H", "8f", 0.1954, 0.1375, 0.6584], ["H", "8f", 0.207, 0.1497, 0.7482], ["O", "8f", 0.151, 0.1123, 0.5413], ["O", "8f", 0.2206, 0.3522, 0.859], ["N", "8f", 0.0549, 0.1167, 0.3522], ["N", "8f", 0.0702, 0.481, 0.6117], ["N", "8f", 0.0906, 0.492, 0.2314], ["N", "8f", 0.1802, 0.2452, 0.6974]], "relaxed_in": "r²SCAN+rVV10", "starting_structure": "a measured one from the Crystallography Open Database"}, "ground_state": {"method": "r²SCAN+rVV10", "program": "dft", "energy_above_hull_meV_per_atom": 148, "band_gap_eV": 2.16, "magnetic_order": "none"}, "notes_on_the_results": {"notes": ["Spin–orbit coupling doesn't change the gap in r²SCAN on this structure, and so is taken not to change HSE06's."]}, "run_times": {"this_property": ["HSE06 single point with band energies (68 atoms, 12 k-points, bands at 4 k-points): 50 s on 16 vCPUs (Intel Xeon).", "r²SCAN single point, 2 runs (68 atoms): 10 s (40 k-points) and 16 s (90 k-points) on 16 vCPUs (AMD EPYC).", "r²SCAN single point with band energies, 2 runs (68 atoms, 40 k-points): 30 s (bands at 18 k-points) and 44 s (bands at 49 k-points) on 16 vCPUs (Intel Xeon).", "r²SCAN+SOC single point with band energies (68 atoms, 40 k-points, with a search for the band edges over many further k-points): 99 s on 16 vCPUs (Intel Xeon).", "Together these used 66 vCPU-minutes.", "Of these, the runs added for a study of the band edges with spin–orbit coupling (methods run: r²SCAN, r²SCAN+SOC) used 53 vCPU-minutes.", "A calculation may also rest on runs that weren't added for it."]}}